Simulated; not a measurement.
{"what": "the O 1s, Ti 2p and Hf 4f XPS lines at a defect", "defect": "O in place of N", "place": "in the electrode's outer plane at interface 1", "stack": "amorphous HfO₂ between TiN(001) electrodes with 5.2 more O per nm²", "series": ["XPS lines: The electrode's outermost N site at interface 1, in a stack of amorphous HfO₂ between TiN(001) electrodes with 5.2 more O per nm², by what takes it", "XPS lines: O in place of N, in a stack of amorphous HfO₂ between TiN(001) electrodes with 5.2 more O per nm², by its depth"], "model": "The clean cell has 301 atoms and an area of 116 Å², with sides of 10.8 and 10.8 Å. It repeats the electrode and the oxide with no vacuum, so it's a shorted capacitor with two interfaces, whose outer planes of metal are 20.0 Å apart. The electrode is 5 atomic planes of rock-salt TiN(001). It has r²SCAN's lattice. The oxide has 6 O atoms beyond its formula for each interface. So thin a glass lies partly in layers along the electrodes. In r²SCAN this glass's bands lie about 0.3 eV higher in its middle than near its faces, which a charged defect feels. The learned potential PET-MAD melted the oxide and cooled it over 19 ps to its bulk's density, with springs that kept the electrode whole and the layers from mixing. r²SCAN took the lowest of 3 such stacks, tried 14 local disturbances on it (none of the last round lowered it by over 0.06 eV), and relaxed its atoms and period. It is one model, and a real interface has many structures. A barrier comes from a straight line through the oxide's inner potentials, extended towards the metal, though in a glass they can bend. ", "method": "XPS binding energies by ΔSCF in VASP 6.6.1, with plane waves to 420 eV and PAW potentials, in the meta-GGA r²SCAN, the meta-GGA LAK and the GGA PBEsol, each self-consistent. A binding energy is the total energy with one core electron taken from one atom, less the ground state's, with the atoms held. The valence electrons relax about the hole. The hole is spherical and has no spin, and the other core electrons are frozen, so there are no multiplets, spin–orbit splittings, satellites or widths. The structures were relaxed beforehand in our DFT code's r²SCAN. The runs have the one k-point (¼, ¼, 0), 0.2 eV of Gaussian smearing and no spin. The electron goes to the Fermi level, so the cell stays neutral. The hole's periodic images are removed by this study's own model of a Gaussian charge between grounded plates, with the oxide's calculated optical permittivity. The metal's electrons screen the hole, partly on its own atom, whose gain is counted in the bands within about 1 eV of the Fermi level. Holes are made only in the metal and within about 5.5 Å of it, since in so small a cell a further one and its images can pull the oxide's conduction band down to the Fermi level. The defect has the lowest form that a search found near its site, from starts that were built by rule or proposed by learned potentials. It's named as it was built, and its bonds show what it became. Only a few of the added and near atoms have a hole. Most near ones were picked for a bond to an added atom or for the largest change of their potential in our DFT code, so they aren't typical. The Fermi level sets its charge. Its own images are removed by that model too, with the static permittivity and a charge that is fitted to the far atoms' levels. The PAW files are Hf_sv_GW, N, O and Ti_sv. Where mixing didn't settle, a run went on by direct minimisation, and any error from FEXCP is that first try's.", "known_errors": "Against measurements, this study's HSE06 values (r²SCAN's at metals) were off on average by 0.32 eV (28.4%) in 55 shifts of atoms at interfaces or defects (with the right sign in 50 of the 51 of 0.3 eV or more), 0.33 eV (12.1%) in 16 shifts between layers (with the right sign in 16 of the 16 of 0.3 eV or more) and 0.42 eV (42% of a typical shift of 1 eV) in 38 lines counted from another element's or from a metal's Fermi level. Our marks are 25% with nine right signs in ten for each of the first two groups, and 0.5 eV for the third. By those, the first misses. Without GeO₂'s values, whose miss led us to change Ge's PAW file, the first group was 0.29 eV (26.6%) off, and the first misses. 49 more measured values have no calculated one. A measured peak's assignment to a bonding is itself often inferred, and some were measured on another shell, as Ga's and Ge's 3d. Of the shifts in the first two groups, O's 12 were 0.50 eV (32.1%) off. As a test of the frozen core, HSE06's shifts between gas molecules were set against all-electron ΔSCF in PySCF: O 1s was, on average over 15 shifts, 0.02 eV (1%) off; Ti 2p was, in one shift, 0.29 eV (7%) too large; Hf 4f was, on average over 3 shifts, 0.29 eV (21%) too large. The oxide's binding energies include this model's interface dipole, and are probably too high: against 18 measurements, such stacks' barriers for electrons in our DFT code's HSE06 were 0.8 eV off on average (25%) with oxidised interfaces and 1.3 eV (42%) with stoichiometric ones, mostly too low. In r²SCAN, in two stacks on Ru, a 4 × 4 mesh of k-points lowered the metal's line by 0.12 to 0.13 eV, which can be most of a metal atom's shift, and six of the oxide's by up to 0.06 eV (6% of a shift of 1 eV). In four stacks, twice the area moved eight of the oxide's lines by −0.07 to +0.12 eV. It raised most those whose hole draws part of an electron into the oxide, as happens where the barrier is low. ", "notes": ["In r²SCAN this glass's bands lie about 0.3 eV higher in its middle than near its faces, which a charged defect feels. "], "conventions": "A shift is positive where the binding energy is higher, and counts from a layer's mean line in the clean stack: O 1s and Hf 4f from that of the amorphous HfO₂ and Ti 2p from that of the electrode. A mean line is that of the layer's regular inner atoms, with their mean initial state and the mean screening of up to three of them. In the oxide they are those 3 to 5.5 Å from the metal, which screens them more than it would a thick film, and so unevenly that this zero is uncertain by a few tenths of an eV. A shift's initial-state part is that of the core's Kohn–Sham level in the ground state, and its final-state part is the rest, which comes from how the hole is screened. Each binding energy is calculated as a difference from the same line in a gas, and put on an absolute scale by the measured O 1s at 539.9 eV in H₂O (as given in Huang, J. Chem. Theory Comput., 20, 7990, 2024) and Ti 2p₃/₂ at 465.4 eV in TiCl₄ (as given in Kahk, Faraday Discuss., 236, 364, 2022). A shift uses no measured value. Bader charges are our DFT code's, in r²SCAN, without the hole. Atoms keep their numbers in the clean stack. A depth counts from the plane that divides two layers, which an interface's own atoms can lie on either side of. Added atoms follow the last. A change is an atom's binding energy with the defect, less its own in the clean stack. Places in Å count from the defect's centre, with z across the layers.", "mean_lines_of_the_clean_stack": [{"line": "Ti 2p", "layer": "electrode", "inner_atoms": 13, "of_which_a_hole_counts_in_the_mean": 1, "shift_eV": "the zero", "Ti 2p₃/₂ binding energy from the Fermi level, eV": {"r²SCAN": 455.06, "LAK": 454.93, "PBEsol": 455.51}, "standard_deviation_of_their_initial_state_shifts_in_PBEsol_eV": 0.03}, {"line": "Hf 4f", "layer": "amorphous HfO₂", "inner_atoms": 15, "of_which_a_hole_counts_in_the_mean": 3, "shift_eV": "the zero", "Hf 4f binding energy from the Fermi level, less that of gaseous HfF₄ from the vacuum, eV": {"r²SCAN": -8.79, "LAK": -8.65, "PBEsol": -8.79}, "standard_deviation_of_their_initial_state_shifts_in_PBEsol_eV": 0.24, "part of the line that is screening by the other layers, in the continuum model, eV": -0.33}, {"line": "O 1s", "layer": "amorphous HfO₂", "inner_atoms": 31, "of_which_a_hole_counts_in_the_mean": 3, "shift_eV": "the zero", "O 1s binding energy from the Fermi level, eV": {"r²SCAN": 530.04, "LAK": 530.01, "PBEsol": 530.18}, "standard_deviation_of_their_initial_state_shifts_in_PBEsol_eV": 0.27, "part of the line that is screening by the other layers, in the continuum model, eV": -0.31}], "the_same_atoms_in_the_clean_stack": [{"atom": "Ti119", "place": "in the electrode's outer plane at interface 1", "bonds_angstrom": {"O295": 1.854, "N85": 2.082, "N114": 2.113, "N108": 2.12, "N115": 2.145, "N127": 2.171}, "bader_charge": 2.03, "Ti 2p shift, eV": {"r²SCAN": 0.64, "LAK": 0.68, "PBEsol": 0.51}, "parts_of_PBEsol's_shift_eV": {"initial_state": 0.35, "final_state": 0.16}, "Ti 2p₃/₂ binding energy from the Fermi level, eV": {"r²SCAN": 455.7, "LAK": 455.61, "PBEsol": 456.01}}, {"atom": "Hf262", "place": "2.7 Å into the amorphous HfO₂ from the electrode's outer plane at interface 1", "bonds_angstrom": {"O282": 2.065, "O293": 2.089, "O295": 2.106, "O188": 2.116, "O233": 2.21, "O265": 2.266, "O252": 2.457, "N114": 2.821}, "bader_charge": 2.72, "Hf 4f shift, eV": {"r²SCAN": 0.28, "LAK": 0.31, "PBEsol": 0.25}, "parts_of_PBEsol's_shift_eV": {"initial_state": 0.43, "final_state": -0.18}, "Hf 4f binding energy from the Fermi level, less that of gaseous HfF₄ from the vacuum, eV": {"r²SCAN": -8.5, "LAK": -8.33, "PBEsol": -8.54}, "its_gain_of_electrons_with_the_hole_in_r²SCAN": 0.15}, {"atom": "O188", "place": "2.0 Å into the amorphous HfO₂ from the electrode's outer plane at interface 1", "bonds_angstrom": {"Ti125": 1.807, "Hf262": 2.116, "Hf199": 2.416}, "bond_angles_degrees": [90, 113, 130], "bader_charge": -1.2, "O 1s shift, eV": {"r²SCAN": -0.34, "LAK": -0.33, "PBEsol": -0.35}, "parts_of_PBEsol's_shift_eV": {"initial_state": 0.38, "final_state": -0.73}, "O 1s binding energy from the Fermi level, eV": {"r²SCAN": 529.7, "LAK": 529.68, "PBEsol": 529.83}, "its_gain_of_electrons_with_the_hole_in_r²SCAN": 0.0}], "with_the_defect": [{"place": "in the electrode's outer plane at interface 1", "new_bonds_angstrom": {"Ti96–O302": 2.07, "Ti118–O302": 2.25, "Ti119–O302": 2.2, "Ti125–O302": 2.2, "Ti126–O302": 2.26}, "atoms_with_a_hole": [{"atom": "O302", "which": "added", "place": "in the electrode's outer plane at interface 1", "bonds_angstrom": {"Ti96": 2.067, "Ti125": 2.201, "Ti119": 2.202, "Ti118": 2.247, "Ti126": 2.259}, "bader_charge": -1.39, "O 1s shift, eV": {"r²SCAN": 0.59, "LAK": 0.63, "PBEsol": 0.53}, "parts_of_PBEsol's_shift_eV": {"initial_state": 1.43, "final_state": -0.9}, "O 1s binding energy from the Fermi level, eV": {"r²SCAN": 530.63, "LAK": 530.64, "PBEsol": 530.71}}, {"atom": "Ti119", "which": "bonded to the added O", "place": "in the electrode's outer plane at interface 1", "bonds_angstrom": {"O295": 1.852, "N127": 2.067, "N85": 2.072, "N108": 2.112, "N115": 2.155, "O302": 2.202}, "bader_charge": 2.04, "Ti 2p shift, eV": {"r²SCAN": 0.67, "LAK": 0.7, "PBEsol": 0.55}, "parts_of_PBEsol's_shift_eV": {"initial_state": 0.45, "final_state": 0.1}, "Ti 2p₃/₂ binding energy from the Fermi level, eV": {"r²SCAN": 455.73, "LAK": 455.63, "PBEsol": 456.06}, "change_eV": {"r²SCAN": 0.03, "LAK": 0.02, "PBEsol": 0.04}, "parts_of_PBEsol's_change_eV": {"initial_state": 0.1, "final_state": -0.06}}, {"atom": "Hf262", "which": "2.9 Å from the defect's centre", "place": "2.7 Å into the amorphous HfO₂ from the electrode's outer plane at interface 1", "bonds_angstrom": {"O282": 2.068, "O293": 2.076, "O188": 2.097, "O295": 2.121, "O233": 2.184, "O265": 2.301, "O252": 2.362}, "bader_charge": 2.73, "Hf 4f shift, eV": {"r²SCAN": 0.3, "LAK": 0.32, "PBEsol": 0.26}, "parts_of_PBEsol's_shift_eV": {"initial_state": 0.46, "final_state": -0.2}, "Hf 4f binding energy from the Fermi level, less that of gaseous HfF₄ from the vacuum, eV": {"r²SCAN": -8.49, "LAK": -8.33, "PBEsol": -8.53}, "its_gain_of_electrons_with_the_hole_in_r²SCAN": 0.25, "change_eV": {"r²SCAN": 0.02, "LAK": 0.0, "PBEsol": 0.02}, "parts_of_PBEsol's_change_eV": {"initial_state": 0.04, "final_state": -0.02}}, {"atom": "O188", "which": "2.8 Å from the defect's centre", "place": "1.9 Å into the amorphous HfO₂ from the electrode's outer plane at interface 1", "bonds_angstrom": {"Ti125": 1.796, "Hf262": 2.097, "Hf199": 2.498}, "bond_angles_degrees": [89, 120, 129], "bader_charge": -1.19, "O 1s shift, eV": {"r²SCAN": -0.3, "LAK": -0.29, "PBEsol": -0.31}, "parts_of_PBEsol's_shift_eV": {"initial_state": 0.42, "final_state": -0.73}, "O 1s binding energy from the Fermi level, eV": {"r²SCAN": 529.74, "LAK": 529.72, "PBEsol": 529.88}, "its_gain_of_electrons_with_the_hole_in_r²SCAN": 0.0, "change_eV": {"r²SCAN": 0.04, "LAK": 0.04, "PBEsol": 0.04}, "parts_of_PBEsol's_change_eV": {"initial_state": 0.04, "final_state": 0.0}}], "near_atoms_angstrom": {"O302": [0.0, 0.0, 0.0], "Ti96": [-0.03, 0.0, -2.07], "Ti125": [0.42, -2.13, 0.34], "Ti119": [-0.44, 2.16, 0.07], "Ti118": [2.18, 0.49, 0.24], "Ti126": [-2.19, -0.39, 0.42], "O295": [-0.46, 1.73, 1.87], "O188": [0.2, -1.89, 2.11], "N91": [0.39, -2.04, -1.95], "N84": [2.05, 0.45, -1.97], "O265": [-1.83, -0.52, 2.19], "N92": [-2.1, -0.38, -1.98], "N113": [2.45, -1.6, 0.06], "N85": [-0.44, 2.11, -2.0], "Hf262": [0.27, 0.04, 2.93], "N122": [-1.7, -2.44, 0.05], "N108": [1.64, 2.52, 0.01]}, "PBEsol's initial-state changes of the near atoms' lines, with no hole, eV": {"Ti96 2p": 0.07, "Ti125 2p": 0.06, "Ti119 2p": 0.1, "Ti118 2p": 0.07, "Ti126 2p": 0.08, "O295 1s": 0.08, "O188 1s": 0.04, "N91 1s": 0.04, "N84 1s": 0.04, "O265 1s": 0.03, "N92 1s": 0.04, "N113 1s": 0.01, "N85 1s": 0.05, "Hf262 4f": 0.04, "N122 1s": 0.01, "N108 1s": 0.01}}], "agreement_of_the_functionals_on_the_changes": {"margin": 0.1, "all methods": {"on_each_atom's_sign": {"agree": 0, "disagree": 0, "too_close_to_tell": 3}, "on_each_pair's_order": {"agree": 0, "disagree": 0, "too_close_to_tell": 3}}, "LAK against r²SCAN": {"on_each_atom's_sign": {"agree": 0, "disagree": 0, "too_close_to_tell": 3}, "on_each_pair's_order": {"agree": 0, "disagree": 0, "too_close_to_tell": 3}, "mean_difference": -0.01, "mean_absolute_difference_as_percent_of_the_mean_size": null, "mean_absolute_difference_in_changes_between_atoms_as_percent_of_their_mean_size": null}, "PBEsol against r²SCAN": {"on_each_atom's_sign": {"agree": 0, "disagree": 0, "too_close_to_tell": 3}, "on_each_pair's_order": {"agree": 0, "disagree": 0, "too_close_to_tell": 3}, "mean_difference": 0.00333, "mean_absolute_difference_as_percent_of_the_mean_size": null, "mean_absolute_difference_in_changes_between_atoms_as_percent_of_their_mean_size": null}}, "median minutes for one hole on 32 CPUs, with each functional starting from the last one's orbitals": {"PBEsol": 16.1, "r²SCAN": 11.4, "LAK": 11.6}, "run_times": ["single points of the ground state in VASP, in PBEsol, then r²SCAN, then LAK, 2 runs (301 atoms): 2,307 to 3,814 s each on 32 vCPUs (AMD EPYC, Intel Xeon).", "single points with a core hole in VASP, in PBEsol, then r²SCAN, then LAK, 14 runs (301 atoms): 1,272 to 3,552 s each on 32 vCPUs (AMD EPYC, Intel Xeon)."]}